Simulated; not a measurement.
{"formula": "AuZn2Ga", "space_group": "P2_1/m", "property": "plasma frequency and Fermi velocity", "method": {"name": "r²SCAN", "program": "The DFT code and BoltzTraP2 26.3.1", "known_error": "In our tests on 28 metals, its plasma frequencies missed the measured ones by 13% in the median and were mostly too high, most of all in the magnets Fe and FeSn, at 1.7 and 2.6 times the measured."}, "notes": ["BoltzTraP2 interpolated the bands from 1206 irreducible k-points. The sums over the Fermi surface are at 300 K, without spin–orbit coupling. The plasma frequency is Drude's, unscreened. All electrons are taken to have one mean free path λ, which isn't calculated. Correlations that make electrons heavier are left out."], "structure": {"cell": {"a": 3.357, "b": 8.488, "c": 4.791, "beta": 103.18}, "sites": [["Au", "2e", 0.1683, 0.25, 0.4598], ["Zn", "4f", 0.3479, 0.5204, 0.7337], ["Ga", "2e", 0.7801, 0.25, 0.9129]], "relaxed_in": "r²SCAN", "starting_structure": "a calculated one from the Alexandria database"}, "values": {"plasma_frequency_eV": 7.0, "rms_fermi_velocity_1e5_m_per_s": 11.3, "resistivity_times_mean_free_path_1e-16_ohm_m2": 12.0, "lowest_plasma_frequency_eV": 6.46, "highest_plasma_frequency_eV": 7.6, "resistivity_times_mean_free_path_along_best_axis_1e-16_ohm_m2": 10.4, "resistivity_times_mean_free_path_along_worst_axis_1e-16_ohm_m2": 13.6}, "ground_state": {"method": "r²SCAN", "program": "dft", "energy_above_hull_meV_per_atom": 80, "magnetic_order": "none"}, "notes_on_the_results": {"notes": ["The plasma frequency is 7.60 eV at 6° from [101], 6.89 along b and 6.46 at 20° from a, with a root mean square of 7.00. On their own k-mesh, these sums have 0.25 states per eV and atom at the Fermi level.", "The resistivity times λ is 10.4 × 10⁻¹⁶ Ω m² at 4° from [101], 12.3 along b and 13.6 at 22° from a, with a harmonic mean of 12.0."]}, "run_times": {"this_property": ["r²SCAN single point with band energies, 5 runs (8 atoms, 336 k-points): from 9 s (bands at 178 k-points) to 19 s (bands at 1,206 k-points) on 16 vCPUs (AMD EPYC), summing to 70 s.", "BoltzTraP2, band interpolation and Boltzmann transport, 3 runs (8 atoms, 6 bands): from 24 s (486 irreducible k-points) to 27 s (1,206 irreducible k-points) on 4 vCPUs (AMD EPYC), summing to 77 s.", "Together these used 24 vCPU-minutes."]}}